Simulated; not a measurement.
{"formula": "Bi2W2O9", "space_group": "Pbcn", "property": "point defect", "of": {"defect": "interstitial H"}, "method": {"name": "r²SCAN supercell at one k-point, searched from several starting structures in PBEsol, corrected for its size, and set against HSE06's band edges", "program": "VASP 6.6.1, with our DFT code for the band edges and the permittivity, and pydefect 0.10.1 for the correction", "known_error": "Hydrogen's levels were 0.07 eV from measured ones on average in eight semiconductors, though in wide gaps it came out deep where a shallow state is also seen; formation energies were 0.5 eV off for Schottky and Frenkel pairs, nearly all in halides, and a like calculation of neutral oxygen vacancies was 0.8 eV off."}, "notes": ["Charges from +1 to −1 were calculated, in a supercell of 208 atoms whose images lie 10.9 Å apart. There, at one mean-value k-point, away from Γ, VASP relaxed eleven defect structures with PBEsol, and then, with r²SCAN, the best at each charge that the defect held. A relaxation stops, often at its first step in the second functional, once it is predicted to gain under 4 meV more in the first or 8 meV in the second, and that gain is counted. One that runs out of steps may have up to 50 meV left. The size correction (after Kumagai and Oba) uses a static permittivity of 31 to 56 by axis.", "Only its likeliest places were calculated, so a lower one may have been missed. Only the nearest neighbours are listed, so longer bonds may be left out. In such a compound of Bi and W, HSE06's gap may be too wide as well as too narrow, and the levels' depths err with it. The edges' error also passes into the formation energies of charged states, and of those with a shallow or localised carrier."], "caution": "Some of these results are doubtful; see the notes after them.", "values": {"host_band_gap_eV": 3.57, "stable_charges": null, "transition_levels": [{"charges": "+1/0", "above_valence_band_eV": null, "below_conduction_band_eV": null}], "formation_energy_with_fermi_level_at_valence_band_top_eV": {"+1": -1.9, "0": null}, "formation_energy_with_fermi_level_in_mid_gap_eV": -0.12, "growth_for_these_energies": {"favours_the_defect": "most", "chemical_potentials_from_elements_at_0_K_eV": {"H": -0.71}, "in_equilibrium_with": ["H₂ gas at 1000 K and 1 bar"]}}, "structure": {"cell": {"a": 23.836, "b": 5.436, "c": 5.458}, "sites": [["Bi", "8d", 0.1963, 0.2282, 0.1342], ["W", "8d", 0.0764, 0.2543, 0.6666], ["O", "4c", 0, 0.6911, 0.25], ["O", "8d", 0.0655, 0.0424, 0.4254], ["O", "8d", 0.0879, 0.4694, 0.9937], ["O", "8d", 0.1515, 0.1809, 0.7268], ["O", "8d", 0.2498, 0.012, 0.4141]], "relaxed_in": "r²SCAN", "starting_structure": "a measured one from the Crystallography Open Database"}, "ground_state": {"method": "r²SCAN", "program": "our DFT code", "energy_above_hull_meV_per_atom": 0, "magnetic_order": "none"}, "notes_on_the_results": {"notes": ["Aligned by the mean electrostatic potential, HSE06's valence-band top lies 0.51 eV below r²SCAN's, and its conduction-band bottom 0.33 eV above r²SCAN's, whose gap is 2.73 eV with the supercell's settings. These values leave out spin–orbit coupling, which narrows the ground state's gap by 0.09 eV. Unless it is said below, a deep level stays put while those edges move, so its depth changes by that edge's shift.", "The level (+1/0) isn't settled: at a charge of 0, the search for a trapped electron found only one that has at most a quarter of its orbital on any one atom, and whose depth this method can't give. Such a carrier can still be a small polaron that one atom shares with its neighbours. By r²SCAN or r²SCAN+rVV10, with the self-interaction taken out, most that we examined had over two thirds of their orbital on seven atoms. At a charge of −1 the electron has a wide orbital made of the band's own states, so that electron's energy is counted from the conduction-band bottom, and moves with it from r²SCAN to HSE06.", "At a charge of +1, it has 1 O at 0.97 Å. At a charge of −1, it has 1 O at 0.97 Å.", "In r²SCAN the lowest state at a charge of −1 came from the proton's own structure, and lies 0.53 eV below the best from the other starting structures. From +1 to that state the H stays bonded to O, and the highest filled orbital then has its largest share, 13%, on one W.", "These further numbers aren't settled. A state at a charge of 0 isn't counted, since a carrier might trap itself more deeply. If it is counted, then by r²SCAN's own states, at +1, 0 and −1, (+1/−1) lies 0.25 eV below the conduction-band bottom, and the metastable (+1/0) lies 0.23 eV below the conduction-band bottom. A carrier in a wide orbital is counted from its band edge there, and moves with it from r²SCAN to HSE06. The energy of an electron in a wide orbital depends on the cell. At its one k-point, the perfect crystal's lowest empty level lies 0.06 eV above the conduction-band bottom. At a charge of 0 the search for a trapped electron found one that is bound by 0.51 eV, but only 20% of it lies on its leading atom. The distortion that traps the electron costs 0.95 eV, so that its light would peak at 2.11 eV.", "Whether a charge more negative than 0 is stable isn't known, since that turns on an energy that this method can't give.", "These numbers aren't settled, and are only for information. The charges that came out stable are +1 and −1. With the Fermi level at the valence-band top, the formation energy came out at 1.66 eV or less at a charge of 0 and 4.74 eV at −1. A bound isn't a run's energy, but that of the next charge with a weakly bound carrier added. Counted from the valence-band top, the runs put the level (+1/−1) at 3.32 eV.", "H₂ is taken as no richer than at 1000 K and 1 bar, and all else is at 0 K. Steam and hydrogen's other gaseous compounds are counted only as solids at 0 K, so in a crystal that hydrogen reduces easily the true formation energy is higher. With the Fermi level less than 1.90 eV above the valence-band top its energy is below zero, so it would form until it had pushed the Fermi level back.", "The remaining notes are on the crystal's structure and ground state.", "The crystal's relaxation began in space group Pna2_1 with 52 atoms in the primitive cell, and ended within 0.03 Å of the higher symmetry of space group Pbcn.", "Without spin–orbit coupling, a wide gap in r²SCAN of an oxide of Bi is typically within about 10% of the measured edge of absorption."]}, "run_times": {"this_property": ["Our DFT code, r²SCAN single point (52 atoms, 18 k-points): 45 s on 4 vCPUs (AMD EPYC).", "Our DFT code, r²SCAN single point (52 atoms, 50 k-points): 35 s on 16 vCPUs (AMD EPYC).", "Our DFT code, HSE06 single point with band energies (52 atoms, 18 k-points, bands at 4 k-points): 6.8 min on 32 vCPUs (AMD EPYC).", "Our DFT code, r²SCAN single point with band energies (52 atoms, 30 k-points, bands at 4 k-points): 36 s on 16 vCPUs (AMD EPYC).", "Our DFT code, r²SCAN DFPT Γ-point phonons, permittivity and Born charges with their ground state (52 atoms, 24 k-points, further k-points of its own for the field's response): 12 min on 16 vCPUs (AMD EPYC).", "pydefect, finite-size charge corrections, 15 runs: 3 to 5 s each on 4 vCPUs, summing to 63 s.", "Its runs, timed or not, include those on the perfect crystal, and any on an element, but not those behind its hull of competing phases."]}}